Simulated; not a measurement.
{"formula": "TiMn4Sn", "space_group": "F-43m", "property": "altermagnetism and spin splitting", "method": {"name": "r²SCAN", "program": "dft", "known_error": "Its classing of a given order agreed with a second analysis for all 137 antiferromagnets in our tests, so it is as sure as the calculated order and structure."}, "notes": ["The values leave out spin–orbit coupling.", "The remaining notes are on the crystal's structure and ground state.", "r²SCAN can give a metal moments that are too large, or that the real one lacks, and can choose the wrong order."], "caution": "The crystal's structure or ground state is in some doubt; see the notes after the results.", "structure": {"cell": {"a": 7.05}, "sites": [["Ti", "4a", 0, 0, 0], ["Mn", "16e", 0.6243, 0.6243, 0.6243], ["Sn", "4c", 0.25, 0.25, 0.25]], "relaxed_in": "r²SCAN", "starting_structure": "a calculated one from the Alexandria database"}, "values": {"is_altermagnet": false, "largest_spin_moment_within_a_sphere_μB": 2.82, "best_other_order_less_best_altermagnet_meV_per_magnetic_atom": -85}, "ground_state": {"method": "r²SCAN", "program": "dft", "energy_above_hull_meV_per_atom": 125, "magnetic_order": "antiferromagnetic"}, "notes_on_the_results": {"notes": ["In the calculated order, spins are opposed in 2/3 of the Mn–Mn pairs at 2.48 Å and in none at 2.51 Å. The real crystal's pattern can be another.", "It isn't an altermagnet, since a translation takes one spin's atoms to the other's, which makes the two spins' bands the same at every k-point. Of the orders that were searched, the best altermagnet lies 85 meV per Mn higher. That compares the best order of each sort on the structure and k-points of the search's rougher runs, and so leaves out what each gains by relaxing.", "The remaining notes are on the crystal's structure and ground state.", "In its magnetic order, a distortion strains the crystal by up to 0.5% and shifts atoms by up to 0.03 Å, which is averaged out in the structure that is given."]}}